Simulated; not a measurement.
{"formula": "TaIr3", "space_group": "Pm-3m", "property": "shifts of the vibrations at Γ with pressure", "method": {"name": "harmonic modes at Γ, from force constants by perturbation theory in r²SCAN, in cells with 2% less and more volume, with the shape and atoms relaxed", "program": "The DFT code, with our own scripts for the modes and their slopes", "known_error": "In our only test on a metal, Sb, the slope was nearly twice the measured one, while in 14 insulators without moments, half of 62 measured slopes, all under 10 cm⁻¹ per GPa, were met within 0.4."}, "notes": ["A Grüneisen parameter is −d ln ν/d ln V, and a slope is that times the frequency over the bulk modulus, both at zero pressure and 0 K.", "In our tests, two codes' Grüneisen parameters differed by up to 0.15 for lines above 170 cm⁻¹, and mostly by up to 0.4 for those from 90 to 150, and none under 90 was compared. For a line near 90 cm⁻¹ that pressure softens fast, they were −5.9 and −4.4.", "The k-points can move a metal's low modes far: in our tests a denser mesh raised one by half in one metal, and made a large imaginary one real in another.", "The values leave out spin–orbit coupling."], "caution": "Some of these results are doubtful; see the notes after them.", "values": {"highest_mode_slope_cm-1_per_GPa": 1.3, "highest_mode_gruneisen_parameter": 2.65, "least_gruneisen_parameter_of_modes_from_50_cm-1": 2.65, "modes": [{"frequency_cm-1": 125, "symmetry": "T1u", "allowed_in": "infrared", "gruneisen_parameter": 3.6, "slope_cm-1_per_GPa": 1.3, "kinetic_energy_and_motion": "Ta 76%, Ir 24%"}, {"frequency_cm-1": 139, "symmetry": "T2u", "allowed_in": "neither Raman nor infrared", "gruneisen_parameter": 2.7, "slope_cm-1_per_GPa": 1.1, "kinetic_energy_and_motion": "Ir 100%"}, {"frequency_cm-1": 178, "symmetry": "T1u", "allowed_in": "infrared", "gruneisen_parameter": 2.65, "slope_cm-1_per_GPa": 1.3, "kinetic_energy_and_motion": "Ir 100%"}], "bulk_modulus_GPa": 350}, "structure": {"cell": {"a": 3.898}, "sites": [["Ta", "1a", 0, 0, 0], ["Ir", "3c", 0, 0.5, 0.5]], "relaxed_in": "r²SCAN", "starting_structure": "a measured one from the Crystallography Open Database"}, "ground_state": {"method": "r²SCAN", "program": "dft", "energy_above_hull_meV_per_atom": 0, "magnetic_order": "none"}, "notes_on_the_results": {"notes": ["If it's really a metal, free electrons largely hide the infrared lines.", "A separate calculation of its harmonic spectrum, by frozen waves, found no imaginary mode at its own wavevectors."]}, "run_times": {"this_property": ["r²SCAN relaxation in a fixed cell, 3 runs (4 atoms, 3,456 k-points, 1 step): 6 to 7 s each on 4 vCPUs (AMD EPYC), summing to 20 s.", "r²SCAN DFPT Γ-point phonons with their ground state, 3 runs (4 atoms, 3,456 k-points): 78 to 83 s each on 16 vCPUs (AMD EPYC), summing to 4.0 min.", "Together these used 66 vCPU-minutes."]}}